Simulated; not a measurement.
{"formula": "Gd3ONS2", "space_group": "C2/m", "property": "Mössbauer parameters", "of": {"nucleus": "155Gd"}, "method": {"name": "r²SCAN", "program": "dft", "known_error": "In our tests its isomer shifts missed 17 measured ones by 0.02 mm/s on average, of a range of 0.7."}, "notes": ["The parameters are for atoms at rest. Velocities are for the γ ray of 86.5 keV. The coupling is eQVzz, for the ground level's tabulated quadrupole moment Q of +1270 mb (Stone, IAEA, INDC(NDS)-0833, 2021). A site's number counts its element's sites in the structure's order.", "The isomer shift is against a source in SmPd₃, from the density at the nucleus by a straight line that is fitted to the measured shifts of 17 sites. Thirteen of those sites are in closely related silicides, and none is in an oxide. In our tests on three metals, Vzz was 0.4 to 1.6 times the measured one.", "Spin–orbit coupling is left out, which can move the gradients at and beside Gd. In our tests it moved some heavy elements' by next to nothing, and Bi's in Bi₂Se₃ by over half.", "The gradients are those of the magnetic state, whose order, uneven filling of the orbitals or slight distortion can give a site a gradient or an asymmetry that the structure's symmetry forbids.", "The remaining notes are on the crystal's structure and ground state.", "The gap in r²SCAN is typically 20 to 30% too narrow, by our tests.", "r²SCAN can choose the wrong magnetic order, or give one to a crystal that really has none."], "caution": "The crystal's structure or ground state is in some doubt; see the notes after the results.", "values": {"sites": {"Gd1": {"isomer_shift_mm_per_s": 0.5, "quadrupole_coupling_mm_per_s": 10.62, "Vzz_1e21_V_per_m2": 24.1, "asymmetry": 0.03, "Vzz_axis": "at 79° to its shortest bond (to N)"}, "Gd2": {"isomer_shift_mm_per_s": 0.47, "quadrupole_coupling_mm_per_s": -5.87, "Vzz_1e21_V_per_m2": -13.3, "asymmetry": 0.04, "Vzz_axis": "at 14° to its shortest bond (to N)"}, "Gd3": {"isomer_shift_mm_per_s": 0.5, "quadrupole_coupling_mm_per_s": 2.33, "Vzz_1e21_V_per_m2": 5.29, "asymmetry": 0.41, "Vzz_axis": "towards a neighbouring O"}}, "mean_isomer_shift_mm_per_s": 0.49}, "structure": {"cell": {"a": 15.258, "b": 3.878, "c": 9.627, "beta": 99.11}, "sites": [["Gd", "4i", 0.0504, 0, 0.2655], ["Gd", "4i", 0.1982, 0, 0.6714], ["Gd", "4i", 0.3878, 0, 0.0533], ["O", "4i", 0.4619, 0, 0.8599], ["N", "4i", 0.097, 0, 0.8068], ["S", "4i", 0.2138, 0, 0.1527], ["S", "4i", 0.3662, 0, 0.5278]], "relaxed_in": "r²SCAN", "starting_structure": "a calculated one, made by putting other elements into a structure from the Materials Project or the Crystallography Open Database and relaxing it with the learned potential PET-OMat"}, "ground_state": {"method": "r²SCAN", "program": "dft", "energy_above_hull_meV_per_atom": 5, "magnetic_order": "antiferromagnetic", "kind_of_order_is_decided_in_this_method": false}, "notes_on_the_results": {"notes": ["No hyperfine field is given, since in our tests at Eu and Gd its contact part was 3 to 8 times the whole measured field.", "The remaining notes are on the crystal's structure and ground state.", "The magnetic order is undecided, since the lowest states are too close to rank with confidence."]}, "run_times": {"this_property": ["r²SCAN single point with electric field gradients (28 atoms, 80 k-points, spin-polarised): 70 s on 16 vCPUs (Intel Xeon)."]}}